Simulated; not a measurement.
{"series": "Core levels after adsorption of BuPO3H2 on Ru(0001)", "what_changes": "how the surface is ended", "about": "These values are gathered from the members' own records, and the series may have further members that aren't given here. A pair of members is compared in the methods that have both. The methods disagree on it if two put it in opposite orders, each by more than any stated margin, and it's otherwise too close to tell if one is within that margin. Signs are counted likewise. A percentage is null where the mean size is within the margin. Agreement between methods doesn't show that they're right.", "quantities": [{"quantity": "P 2p3/2 binding energy from the Fermi level, in eV", "methods_and_checks": ["Plane-wave PAW DFT in VASP 6.6.1, as the difference of total energies with and without a core hole, corrected on a surface for the hole's periodic images. Each functional takes the same structure, which r²SCAN+rVV10 in our DFT code relaxed, mostly from a learned potential's proposal. Each element's binding energies are tied to one measured line, so the functionals' agreement on their size shows little, and it's their changes between members that test them. The runs have a frozen core, and on our test molecules r²SCAN's 2p shifts of Al, Si, P and S were on average 6 to 7% larger than all-electron PySCF's, by up to 0.6 eV, and some metals' were off by as large a share or more. A small shift whose initial- and final-state parts nearly cancel can be off by a larger one. A member with unlike atoms of an element gives the sort that its note names. Unless the quantity names an element, that atom can be of another element from one member to the next, as the one that binds comes first. Outside metals each face has its own zero, its vacuum level, so a change of binding energy between faces includes that of their potentials, and spectra wouldn't show it as it stands. Members can differ in their site and coverage, and their own records have the known errors."], "members": [{"member": "bare Ru(0001)", "note": "2p3/2 of P in BuPO3H2, bonded to 3 O and C; its sort is unchecked against measurements", "r²SCAN": 133.92, "RPBE": 133.69, "PBEsol": 133.53}, {"member": "Ru(0001), with a quarter layer of O in hcp hollows (2×2)", "note": "2p3/2 of P in BuPO3H2, bonded to 3 O and C; its sort is unchecked against measurements", "r²SCAN": 133.43, "RPBE": 133.28, "PBEsol": 133.12}], "agreement": {"margin": 0.1, "all methods": {"on_each_member's_sign": {"agree": 2, "disagree": 0}, "on_each_pair's_order": {"agree": 1, "disagree": 0}}, "RPBE against r²SCAN": {"on_each_member's_sign": {"agree": 2, "disagree": 0}, "on_each_pair's_order": {"agree": 1, "disagree": 0}, "mean_difference": -0.19, "mean_absolute_difference_as_percent_of_the_mean_size": 0.1, "mean_absolute_difference_in_changes_between_members_as_percent_of_their_mean_size": 16.3}, "PBEsol against r²SCAN": {"on_each_member's_sign": {"agree": 2, "disagree": 0}, "on_each_pair's_order": {"agree": 1, "disagree": 0}, "mean_difference": -0.35, "mean_absolute_difference_as_percent_of_the_mean_size": 0.3, "mean_absolute_difference_in_changes_between_members_as_percent_of_their_mean_size": 16.3}}}, {"quantity": "shift from free BuPO3H2's P bonded to 3 O and C, in eV", "methods_and_checks": ["Plane-wave PAW DFT in VASP 6.6.1, as the difference of total energies with and without a core hole, corrected on a surface for the hole's periodic images. Each functional takes the same structure, which r²SCAN+rVV10 in our DFT code relaxed, mostly from a learned potential's proposal. Each element's binding energies are tied to one measured line, so the functionals' agreement on their size shows little, and it's their changes between members that test them. The runs have a frozen core, and on our test molecules r²SCAN's 2p shifts of Al, Si, P and S were on average 6 to 7% larger than all-electron PySCF's, by up to 0.6 eV, and some metals' were off by as large a share or more. A small shift whose initial- and final-state parts nearly cancel can be off by a larger one. A member with unlike atoms of an element gives the sort that its note names. Unless the quantity names an element, that atom can be of another element from one member to the next, as the one that binds comes first. Outside metals each face has its own zero, its vacuum level, so a change of binding energy between faces includes that of their potentials, and spectra wouldn't show it as it stands. Members can differ in their site and coverage, and their own records have the known errors."], "members": [{"member": "bare Ru(0001)", "note": "2p3/2 of P in BuPO3H2, bonded to 3 O and C; counted from free BuPO3H2's P bonded to 3 O and C; its sort is unchecked against measurements", "r²SCAN": -0.28, "RPBE": -0.42, "PBEsol": -0.32}, {"member": "Ru(0001), with a quarter layer of O in hcp hollows (2×2)", "note": "2p3/2 of P in BuPO3H2, bonded to 3 O and C; counted from free BuPO3H2's P bonded to 3 O and C; its sort is unchecked against measurements", "r²SCAN": -0.61, "RPBE": -0.68, "PBEsol": -0.6}], "agreement": {"margin": 0.1, "all methods": {"on_each_member's_sign": {"agree": 2, "disagree": 0}, "on_each_pair's_order": {"agree": 1, "disagree": 0}}, "RPBE against r²SCAN": {"on_each_member's_sign": {"agree": 2, "disagree": 0}, "on_each_pair's_order": {"agree": 1, "disagree": 0}, "mean_difference": -0.105, "mean_absolute_difference_as_percent_of_the_mean_size": 23.6, "mean_absolute_difference_in_changes_between_members_as_percent_of_their_mean_size": 21.2}, "PBEsol against r²SCAN": {"on_each_member's_sign": {"agree": 2, "disagree": 0}, "on_each_pair's_order": {"agree": 1, "disagree": 0}, "mean_difference": -0.015, "mean_absolute_difference_as_percent_of_the_mean_size": 5.6, "mean_absolute_difference_in_changes_between_members_as_percent_of_their_mean_size": 15.2}}}, {"quantity": "O 1s binding energy from the Fermi level, in eV", "methods_and_checks": ["Plane-wave PAW DFT in VASP 6.6.1, as the difference of total energies with and without a core hole, corrected on a surface for the hole's periodic images. Each functional takes the same structure, which r²SCAN+rVV10 in our DFT code relaxed, mostly from a learned potential's proposal. Each element's binding energies are tied to one measured line, so the functionals' agreement on their size shows little, and it's their changes between members that test them. The runs have a frozen core, and on our test molecules r²SCAN's 2p shifts of Al, Si, P and S were on average 6 to 7% larger than all-electron PySCF's, by up to 0.6 eV, and some metals' were off by as large a share or more. A small shift whose initial- and final-state parts nearly cancel can be off by a larger one. A member with unlike atoms of an element gives the sort that its note names. Unless the quantity names an element, that atom can be of another element from one member to the next, as the one that binds comes first. Outside metals each face has its own zero, its vacuum level, so a change of binding energy between faces includes that of their potentials, and spectra wouldn't show it as it stands. Members can differ in their site and coverage, and their own records have the known errors."], "members": [{"member": "bare Ru(0001)", "note": "1s of O in BuPO3H2, bonded to P, and to Ru of the surface; its sort is unchecked against measurements", "r²SCAN": 531.42, "RPBE": 531.35, "PBEsol": 531.43}, {"member": "Ru(0001), with a quarter layer of O in hcp hollows (2×2)", "note": "1s of O in BuPO3H2, bonded to P, and to Ru of the surface; its sort is unchecked against measurements", "r²SCAN": 531.1, "RPBE": 531.07, "PBEsol": 531.17}], "agreement": {"margin": 0.1, "all methods": {"on_each_member's_sign": {"agree": 2, "disagree": 0}, "on_each_pair's_order": {"agree": 1, "disagree": 0}}, "RPBE against r²SCAN": {"on_each_member's_sign": {"agree": 2, "disagree": 0}, "on_each_pair's_order": {"agree": 1, "disagree": 0}, "mean_difference": -0.05, "mean_absolute_difference_as_percent_of_the_mean_size": 0.0, "mean_absolute_difference_in_changes_between_members_as_percent_of_their_mean_size": 12.5}, "PBEsol against r²SCAN": {"on_each_member's_sign": {"agree": 2, "disagree": 0}, "on_each_pair's_order": {"agree": 1, "disagree": 0}, "mean_difference": 0.04, "mean_absolute_difference_as_percent_of_the_mean_size": 0.0, "mean_absolute_difference_in_changes_between_members_as_percent_of_their_mean_size": 18.7}}}, {"quantity": "shift from free BuPO3H2's O bonded to P, in eV", "methods_and_checks": ["Plane-wave PAW DFT in VASP 6.6.1, as the difference of total energies with and without a core hole, corrected on a surface for the hole's periodic images. Each functional takes the same structure, which r²SCAN+rVV10 in our DFT code relaxed, mostly from a learned potential's proposal. Each element's binding energies are tied to one measured line, so the functionals' agreement on their size shows little, and it's their changes between members that test them. The runs have a frozen core, and on our test molecules r²SCAN's 2p shifts of Al, Si, P and S were on average 6 to 7% larger than all-electron PySCF's, by up to 0.6 eV, and some metals' were off by as large a share or more. A small shift whose initial- and final-state parts nearly cancel can be off by a larger one. A member with unlike atoms of an element gives the sort that its note names. Unless the quantity names an element, that atom can be of another element from one member to the next, as the one that binds comes first. Outside metals each face has its own zero, its vacuum level, so a change of binding energy between faces includes that of their potentials, and spectra wouldn't show it as it stands. Members can differ in their site and coverage, and their own records have the known errors."], "members": [{"member": "bare Ru(0001)", "note": "1s of O in BuPO3H2, bonded to P, and to Ru of the surface; counted from free BuPO3H2's O bonded to P; its sort is unchecked against measurements", "r²SCAN": -0.25, "RPBE": -0.39, "PBEsol": -0.22}, {"member": "Ru(0001), with a quarter layer of O in hcp hollows (2×2)", "note": "1s of O in BuPO3H2, bonded to P, and to Ru of the surface; counted from free BuPO3H2's O bonded to P; its sort is unchecked against measurements", "r²SCAN": -0.41, "RPBE": -0.51, "PBEsol": -0.35}], "agreement": {"margin": 0.1, "all methods": {"on_each_member's_sign": {"agree": 2, "disagree": 0}, "on_each_pair's_order": {"agree": 1, "disagree": 0}}, "RPBE against r²SCAN": {"on_each_member's_sign": {"agree": 2, "disagree": 0}, "on_each_pair's_order": {"agree": 1, "disagree": 0}, "mean_difference": -0.12, "mean_absolute_difference_as_percent_of_the_mean_size": 36.4, "mean_absolute_difference_in_changes_between_members_as_percent_of_their_mean_size": 25.0}, "PBEsol against r²SCAN": {"on_each_member's_sign": {"agree": 2, "disagree": 0}, "on_each_pair's_order": {"agree": 1, "disagree": 0}, "mean_difference": 0.045, "mean_absolute_difference_as_percent_of_the_mean_size": 13.6, "mean_absolute_difference_in_changes_between_members_as_percent_of_their_mean_size": 18.8}}}, {"quantity": "C 1s binding energy from the Fermi level, in eV", "methods_and_checks": ["Plane-wave PAW DFT in VASP 6.6.1, as the difference of total energies with and without a core hole, corrected on a surface for the hole's periodic images. Each functional takes the same structure, which r²SCAN+rVV10 in our DFT code relaxed, mostly from a learned potential's proposal. Each element's binding energies are tied to one measured line, so the functionals' agreement on their size shows little, and it's their changes between members that test them. The runs have a frozen core, and on our test molecules r²SCAN's 2p shifts of Al, Si, P and S were on average 6 to 7% larger than all-electron PySCF's, by up to 0.6 eV, and some metals' were off by as large a share or more. A small shift whose initial- and final-state parts nearly cancel can be off by a larger one. A member with unlike atoms of an element gives the sort that its note names. Unless the quantity names an element, that atom can be of another element from one member to the next, as the one that binds comes first. Outside metals each face has its own zero, its vacuum level, so a change of binding energy between faces includes that of their potentials, and spectra wouldn't show it as it stands. Members can differ in their site and coverage, and their own records have the known errors."], "members": [{"member": "bare Ru(0001)", "note": "1s of C in BuPO3H2, bonded to 2 H, C and P; its sort is unchecked against measurements", "r²SCAN": 285.02, "RPBE": 285.01, "PBEsol": 284.93}, {"member": "Ru(0001), with a quarter layer of O in hcp hollows (2×2)", "note": "1s of C in BuPO3H2, bonded to 2 H, C and P; its sort is unchecked against measurements", "r²SCAN": 285.09, "RPBE": 285.18, "PBEsol": 285.08}], "agreement": {"margin": 0.1, "all methods": {"on_each_member's_sign": {"agree": 2, "disagree": 0}, "on_each_pair's_order": {"agree": 0, "disagree": 0, "too_close_to_tell": 1}}, "RPBE against r²SCAN": {"on_each_member's_sign": {"agree": 2, "disagree": 0}, "on_each_pair's_order": {"agree": 0, "disagree": 0, "too_close_to_tell": 1}, "mean_difference": 0.04, "mean_absolute_difference_as_percent_of_the_mean_size": 0.0, "mean_absolute_difference_in_changes_between_members_as_percent_of_their_mean_size": null}, "PBEsol against r²SCAN": {"on_each_member's_sign": {"agree": 2, "disagree": 0}, "on_each_pair's_order": {"agree": 0, "disagree": 0, "too_close_to_tell": 1}, "mean_difference": -0.05, "mean_absolute_difference_as_percent_of_the_mean_size": 0.0, "mean_absolute_difference_in_changes_between_members_as_percent_of_their_mean_size": null}}}, {"quantity": "shift from free BuPO3H2's C bonded to 2 H, C and P, in eV", "methods_and_checks": ["Plane-wave PAW DFT in VASP 6.6.1, as the difference of total energies with and without a core hole, corrected on a surface for the hole's periodic images. Each functional takes the same structure, which r²SCAN+rVV10 in our DFT code relaxed, mostly from a learned potential's proposal. Each element's binding energies are tied to one measured line, so the functionals' agreement on their size shows little, and it's their changes between members that test them. The runs have a frozen core, and on our test molecules r²SCAN's 2p shifts of Al, Si, P and S were on average 6 to 7% larger than all-electron PySCF's, by up to 0.6 eV, and some metals' were off by as large a share or more. A small shift whose initial- and final-state parts nearly cancel can be off by a larger one. A member with unlike atoms of an element gives the sort that its note names. Unless the quantity names an element, that atom can be of another element from one member to the next, as the one that binds comes first. Outside metals each face has its own zero, its vacuum level, so a change of binding energy between faces includes that of their potentials, and spectra wouldn't show it as it stands. Members can differ in their site and coverage, and their own records have the known errors."], "members": [{"member": "bare Ru(0001)", "note": "1s of C in BuPO3H2, bonded to 2 H, C and P; counted from free BuPO3H2's C bonded to 2 H, C and P; its sort is unchecked against measurements", "r²SCAN": -0.78, "RPBE": -0.91, "PBEsol": -0.81}, {"member": "Ru(0001), with a quarter layer of O in hcp hollows (2×2)", "note": "1s of C in BuPO3H2, bonded to 2 H, C and P; counted from free BuPO3H2's C bonded to 2 H, C and P; its sort is unchecked against measurements", "r²SCAN": -0.55, "RPBE": -0.58, "PBEsol": -0.53}], "agreement": {"margin": 0.1, "all methods": {"on_each_member's_sign": {"agree": 2, "disagree": 0}, "on_each_pair's_order": {"agree": 1, "disagree": 0}}, "RPBE against r²SCAN": {"on_each_member's_sign": {"agree": 2, "disagree": 0}, "on_each_pair's_order": {"agree": 1, "disagree": 0}, "mean_difference": -0.08, "mean_absolute_difference_as_percent_of_the_mean_size": 12.0, "mean_absolute_difference_in_changes_between_members_as_percent_of_their_mean_size": 43.5}, "PBEsol against r²SCAN": {"on_each_member's_sign": {"agree": 2, "disagree": 0}, "on_each_pair's_order": {"agree": 1, "disagree": 0}, "mean_difference": -0.005, "mean_absolute_difference_as_percent_of_the_mean_size": 3.8, "mean_absolute_difference_in_changes_between_members_as_percent_of_their_mean_size": 21.7}}}, {"quantity": "shift from free BuPO3H2's O bonded to H and P, in eV", "methods_and_checks": ["Plane-wave PAW DFT in VASP 6.6.1, as the difference of total energies with and without a core hole, corrected on a surface for the hole's periodic images. Each functional takes the same structure, which r²SCAN+rVV10 in our DFT code relaxed, mostly from a learned potential's proposal. Each element's binding energies are tied to one measured line, so the functionals' agreement on their size shows little, and it's their changes between members that test them. The runs have a frozen core, and on our test molecules r²SCAN's 2p shifts of Al, Si, P and S were on average 6 to 7% larger than all-electron PySCF's, by up to 0.6 eV, and some metals' were off by as large a share or more. A small shift whose initial- and final-state parts nearly cancel can be off by a larger one. A member with unlike atoms of an element gives the sort that its note names. Unless the quantity names an element, that atom can be of another element from one member to the next, as the one that binds comes first. Outside metals each face has its own zero, its vacuum level, so a change of binding energy between faces includes that of their potentials, and spectra wouldn't show it as it stands. Members can differ in their site and coverage, and their own records have the known errors."], "members": [{"member": "bare Ru(0001)", "note": "1s of O in BuPO3H2, bonded to H and P; counted from free BuPO3H2's O bonded to H and P; its sort is unchecked against measurements", "r²SCAN": -1.45, "RPBE": -1.56, "PBEsol": -1.42}, {"member": "Ru(0001), with a quarter layer of O in hcp hollows (2×2)", "note": "1s of O in BuPO3H2, bonded to H and P; counted from free BuPO3H2's O bonded to H and P; its sort is unchecked against measurements", "r²SCAN": -1.53, "RPBE": -1.57, "PBEsol": -1.48}], "agreement": {"margin": 0.1, "all methods": {"on_each_member's_sign": {"agree": 2, "disagree": 0}, "on_each_pair's_order": {"agree": 0, "disagree": 0, "too_close_to_tell": 1}}, "RPBE against r²SCAN": {"on_each_member's_sign": {"agree": 2, "disagree": 0}, "on_each_pair's_order": {"agree": 0, "disagree": 0, "too_close_to_tell": 1}, "mean_difference": -0.075, "mean_absolute_difference_as_percent_of_the_mean_size": 5.0, "mean_absolute_difference_in_changes_between_members_as_percent_of_their_mean_size": null}, "PBEsol against r²SCAN": {"on_each_member's_sign": {"agree": 2, "disagree": 0}, "on_each_pair's_order": {"agree": 0, "disagree": 0, "too_close_to_tell": 1}, "mean_difference": 0.04, "mean_absolute_difference_as_percent_of_the_mean_size": 2.7, "mean_absolute_difference_in_changes_between_members_as_percent_of_their_mean_size": null}}}, {"quantity": "shift from free BuPO3H2's C bonded to 2 H and 2 C, in eV", "methods_and_checks": ["Plane-wave PAW DFT in VASP 6.6.1, as the difference of total energies with and without a core hole, corrected on a surface for the hole's periodic images. Each functional takes the same structure, which r²SCAN+rVV10 in our DFT code relaxed, mostly from a learned potential's proposal. Each element's binding energies are tied to one measured line, so the functionals' agreement on their size shows little, and it's their changes between members that test them. The runs have a frozen core, and on our test molecules r²SCAN's 2p shifts of Al, Si, P and S were on average 6 to 7% larger than all-electron PySCF's, by up to 0.6 eV, and some metals' were off by as large a share or more. A small shift whose initial- and final-state parts nearly cancel can be off by a larger one. A member with unlike atoms of an element gives the sort that its note names. Unless the quantity names an element, that atom can be of another element from one member to the next, as the one that binds comes first. Outside metals each face has its own zero, its vacuum level, so a change of binding energy between faces includes that of their potentials, and spectra wouldn't show it as it stands. Members can differ in their site and coverage, and their own records have the known errors."], "members": [{"member": "bare Ru(0001)", "note": "1s of C in BuPO3H2, bonded to 2 H and 2 C; counted from free BuPO3H2's C bonded to 2 H and 2 C (the mean of 2 such atoms, at 290.74 eV in r²SCAN, which lie from 290.71 to 290.77); its sort is unchecked against measurements", "r²SCAN": -1.19, "RPBE": -1.32, "PBEsol": -1.23}, {"member": "Ru(0001), with a quarter layer of O in hcp hollows (2×2)", "note": "1s of C in BuPO3H2, bonded to 2 H and 2 C; counted from free BuPO3H2's C bonded to 2 H and 2 C (the mean of 2 such atoms, at 290.74 eV in r²SCAN, which lie from 290.71 to 290.77); its sort is unchecked against measurements", "r²SCAN": -1.15, "RPBE": -1.19, "PBEsol": -1.15}], "agreement": {"margin": 0.1, "all methods": {"on_each_member's_sign": {"agree": 2, "disagree": 0}, "on_each_pair's_order": {"agree": 0, "disagree": 0, "too_close_to_tell": 1}}, "RPBE against r²SCAN": {"on_each_member's_sign": {"agree": 2, "disagree": 0}, "on_each_pair's_order": {"agree": 0, "disagree": 0, "too_close_to_tell": 1}, "mean_difference": -0.085, "mean_absolute_difference_as_percent_of_the_mean_size": 7.3, "mean_absolute_difference_in_changes_between_members_as_percent_of_their_mean_size": null}, "PBEsol against r²SCAN": {"on_each_member's_sign": {"agree": 2, "disagree": 0}, "on_each_pair's_order": {"agree": 0, "disagree": 0, "too_close_to_tell": 1}, "mean_difference": -0.02, "mean_absolute_difference_as_percent_of_the_mean_size": 1.7, "mean_absolute_difference_in_changes_between_members_as_percent_of_their_mean_size": null}}}, {"quantity": "shift from free BuPO3H2's C bonded to 3 H and C, in eV", "methods_and_checks": ["Plane-wave PAW DFT in VASP 6.6.1, as the difference of total energies with and without a core hole, corrected on a surface for the hole's periodic images. Each functional takes the same structure, which r²SCAN+rVV10 in our DFT code relaxed, mostly from a learned potential's proposal. Each element's binding energies are tied to one measured line, so the functionals' agreement on their size shows little, and it's their changes between members that test them. The runs have a frozen core, and on our test molecules r²SCAN's 2p shifts of Al, Si, P and S were on average 6 to 7% larger than all-electron PySCF's, by up to 0.6 eV, and some metals' were off by as large a share or more. A small shift whose initial- and final-state parts nearly cancel can be off by a larger one. A member with unlike atoms of an element gives the sort that its note names. Unless the quantity names an element, that atom can be of another element from one member to the next, as the one that binds comes first. Outside metals each face has its own zero, its vacuum level, so a change of binding energy between faces includes that of their potentials, and spectra wouldn't show it as it stands. Members can differ in their site and coverage, and their own records have the known errors."], "members": [{"member": "bare Ru(0001)", "note": "1s of C in BuPO3H2, bonded to 3 H and C; counted from free BuPO3H2's C bonded to 3 H and C; its sort is unchecked against measurements", "r²SCAN": -1.29, "RPBE": -1.42, "PBEsol": -1.33}, {"member": "Ru(0001), with a quarter layer of O in hcp hollows (2×2)", "note": "1s of C in BuPO3H2, bonded to 3 H and C; counted from free BuPO3H2's C bonded to 3 H and C; its sort is unchecked against measurements", "r²SCAN": -1.27, "RPBE": -1.33, "PBEsol": -1.29}], "agreement": {"margin": 0.1, "all methods": {"on_each_member's_sign": {"agree": 2, "disagree": 0}, "on_each_pair's_order": {"agree": 0, "disagree": 0, "too_close_to_tell": 1}}, "RPBE against r²SCAN": {"on_each_member's_sign": {"agree": 2, "disagree": 0}, "on_each_pair's_order": {"agree": 0, "disagree": 0, "too_close_to_tell": 1}, "mean_difference": -0.095, "mean_absolute_difference_as_percent_of_the_mean_size": 7.4, "mean_absolute_difference_in_changes_between_members_as_percent_of_their_mean_size": null}, "PBEsol against r²SCAN": {"on_each_member's_sign": {"agree": 2, "disagree": 0}, "on_each_pair's_order": {"agree": 0, "disagree": 0, "too_close_to_tell": 1}, "mean_difference": -0.03, "mean_absolute_difference_as_percent_of_the_mean_size": 2.3, "mean_absolute_difference_in_changes_between_members_as_percent_of_their_mean_size": null}}}, {"quantity": "shift from the substrate's own line, of a surface atom that the species has changed, in eV", "methods_and_checks": ["Plane-wave PAW DFT in VASP 6.6.1, as the difference of total energies with and without a core hole, corrected on a surface for the hole's periodic images. Each functional takes the same structure, which r²SCAN+rVV10 in our DFT code relaxed, mostly from a learned potential's proposal. Each element's binding energies are tied to one measured line, so the functionals' agreement on their size shows little, and it's their changes between members that test them. The runs have a frozen core, and on our test molecules r²SCAN's 2p shifts of Al, Si, P and S were on average 6 to 7% larger than all-electron PySCF's, by up to 0.6 eV, and some metals' were off by as large a share or more. A small shift whose initial- and final-state parts nearly cancel can be off by a larger one. A member with unlike atoms of an element gives the sort that its note names. Unless the quantity names an element, that atom can be of another element from one member to the next, as the one that binds comes first. Outside metals each face has its own zero, its vacuum level, so a change of binding energy between faces includes that of their potentials, and spectra wouldn't show it as it stands. Members can differ in their site and coverage, and their own records have the known errors."], "members": [{"member": "bare Ru(0001)", "note": "3d5/2 of surface Ru bonded to 9 Ru, and to O of the species; its sort is unchecked against measurements", "r²SCAN": -0.14, "RPBE": -0.14, "PBEsol": -0.11}, {"member": "Ru(0001), with a quarter layer of O in hcp hollows (2×2)", "note": "3d5/2 of surface Ru bonded to 9 Ru, and to O of the species; its sort is unchecked against measurements", "r²SCAN": -0.19, "RPBE": -0.17, "PBEsol": -0.14}], "agreement": {"margin": 0.1, "all methods": {"on_each_member's_sign": {"agree": 2, "disagree": 0}, "on_each_pair's_order": {"agree": 0, "disagree": 0, "too_close_to_tell": 1}}, "RPBE against r²SCAN": {"on_each_member's_sign": {"agree": 2, "disagree": 0}, "on_each_pair's_order": {"agree": 0, "disagree": 0, "too_close_to_tell": 1}, "mean_difference": 0.01, "mean_absolute_difference_as_percent_of_the_mean_size": 6.1, "mean_absolute_difference_in_changes_between_members_as_percent_of_their_mean_size": null}, "PBEsol against r²SCAN": {"on_each_member's_sign": {"agree": 2, "disagree": 0}, "on_each_pair's_order": {"agree": 0, "disagree": 0, "too_close_to_tell": 1}, "mean_difference": 0.04, "mean_absolute_difference_as_percent_of_the_mean_size": 24.2, "mean_absolute_difference_in_changes_between_members_as_percent_of_their_mean_size": null}}}]}